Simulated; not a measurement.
{"formula": "W3O8", "space_group": "Pbam", "property": "orbital make-up of the electronic states", "method": {"name": "r²SCAN+U (U = 3 eV on W), with Löwdin's projections of the states", "program": "our DFT code", "known_error": "In our tests on eleven compounds of Cr to Ni, VASP's U, which acts on other orbitals than our DFT code's, gave the d states 1 to 9 points more of the valence edge, in one made the lowest empty state another band's, and moved the d states' centre up by up to 0.4 eV and the anion's p down by up to 0.6 in the five where those were compared, while another choice of orbitals often changes a share by 10 to 60% of itself."}, "notes": ["Our DFT code projects the states on free atoms' orbitals, made orthogonal by Löwdin's method, and our own script averages over energy, so counts and shares are approximate.", "A shell's centre is the mean energy of the middle 80% of its filled states, over all its element's atoms, and its marks are the means around their 10% and 90% points. Its count includes its share of the bonds, so a formally empty shell has one too.", "What a shell has below the lowest energy that is counted, as in the 2s bands of N, O and F, is left out, so its count can be short.", "Energies are from the Fermi level, and states are counted down to −12 eV. A shell may have gaps between its marks, so its centre is a mean and needn't be a level. Weight in a distant band can pull a mark far out, and the centre too.", "The U lowers the filled states of the shell that it acts on and raises the empty ones, so these figures depend on its size.", "Densities of states are of both spins, and are converged to about 5%, except beside narrow peaks and in dips. Those at the Fermi level are averaged over about 0.1 eV, so beside a steep edge they take in its tail.", "The rest of the states lies in shells that aren't named, such as most elements' outer s, or in no orbital, as between the atoms. Most metals' empty p shells aren't projected on, so their neighbours' counts and shares take in part of that weight.", "These states are calculated without spin–orbit coupling, which would split W 5d.", "The remaining notes are on the crystal's structure and ground state.", "A real form can lie above another if it is made at high pressure or temperature. DFT can also misrank two forms, as r²SCAN puts rutile above anatase, and hcp Co above bcc.", "The magnetic orders were compared without spin–orbit coupling, which is strong on W, and can change which is lowest.", "r²SCAN+U can choose the wrong magnetic order, or give one to a crystal that really has none.", "A U can give moments to a compound with one d electron that really has none, as it does the metal SrVO₃, and VO₂, whose ions really pair."], "caution": "The crystal's structure or ground state is in some doubt; see the notes after the results.", "structure": {"cell": {"a": 10.375, "b": 14.235, "c": 3.787}, "sites": [["W", "4g", 0.0299, 0.112, 0], ["W", "4g", 0.1264, 0.6688, 0], ["W", "4g", 0.212, 0.4149, 0], ["O", "4g", 0.0659, 0.3453, 0], ["O", "4g", 0.1134, 0.9883, 0], ["O", "4g", 0.1377, 0.5292, 0], ["O", "4g", 0.1322, 0.8151, 0], ["O", "4g", 0.183, 0.1716, 0], ["O", "4h", 0.0236, 0.1134, 0.5], ["O", "4h", 0.1248, 0.6707, 0.5], ["O", "4h", 0.227, 0.4089, 0.5]], "relaxed_in": "r²SCAN+U (U = 3 eV on W)", "starting_structure": "a calculated one from the Materials Project"}, "values": {"filled_shells": {"W 5d": {"electrons_per_atom": 3.2, "centre_eV": -6.15, "lower_mark_eV": -8.7, "upper_mark_eV": -1.3}, "O 2p": {"electrons_per_atom": 4.8, "centre_eV": -5.41, "lower_mark_eV": -8.3, "upper_mark_eV": -3.2}}, "states_at_the_fermi_level_per_eV_per_atom": 0.068, "mean_states_per_eV_per_atom_in_ranges_from_the_fermi_level": {"−1.5 to 0 eV": 0.12, "−0.3 to 0 eV": 0.073, "0 to 0.3 eV": 0.083, "0 to 1.5 eV": 0.28}, "shares_at_the_fermi_level_percent": {"W 5d": 72, "O 2p": 25, "the rest": 2}, "states_at_the_fermi_level_per_eV_per_atom_of_its_element": {"W 5d": 0.18, "O 2p": 0.024}}, "ground_state": {"method": "r²SCAN+U", "program": "our DFT code", "energy_above_hull_meV_per_atom": 25, "magnetic_order": "antiferromagnetic"}, "notes_on_the_results": {"notes": ["Within 1.5 eV of the Fermi level the density of states, per eV and atom and averaged over about 0.1 eV, is highest (0.61) at +1.40 eV. Within 1.5 eV of the Fermi level it is lowest (0.055) at −0.70 eV.", "The remaining notes are on the crystal's structure and ground state.", "One compound that might be among its lowest competing phases, W₈O₂₁ (from the Materials Project, space group Pbam, with 116 atoms in its primitive cell), went uncalculated, so the energy above the hull may be too low.", "Another structure of this formula, one from the Materials Project in space group Cmmm, lies 11 meV per atom below the crystal.", "The electrons with a U may settle in several states, and this is the lowest that a search found in this cell.", "The crystal comes out as a metal with its U, which suits insulators: a U favours moments, and an order of charges or orbitals that would open a gap can be missed.", "A U works against bonds between atoms of Mo or W, and favours moments in their place: in our tests with r²SCAN, it removed the pairs of MoO₂'s measured structure, and took the real La₂Mo₂O₇ from 9 to 67 meV per atom above the hull. Here such atoms have moments and lie near enough to bond, so those moments, the structure and any gap may be false, and the crystal may seem more stable than it is."]}, "run_times": {"this_property": ["Our DFT code, r²SCAN+U single point with density of states (44 atoms, 108 k-points, 595-point k-mesh for the density of states, spin-polarised): 11 min on 16 vCPUs (AMD EPYC)."]}}